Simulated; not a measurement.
{"formula": "MnFeCo2P2", "space_group": "Pmc2_1", "property": "magnetocrystalline anisotropy and orbital moments", "method": {"name": "r²SCAN with spin–orbit coupling, in the projected form, by second variation, summed by tetrahedra, without the spins' canting", "program": "dft", "known_error": "On 20 ferromagnetic metals in our tests, given their measured structures and orders, it had the measured easy direction for 16 and the anisotropy constant within a factor of two for 10, but another order can reverse its sign. r²SCAN has no unique form for spins that can tilt. On 60 random magnets with small cells, in the DFT code but with smearing, older PAW data and coarser k-meshes, the spin–orbit part in its multicollinear form, which we trust less, differed from the projected form's by a median of 21%, and had the other sign for 6."}, "notes": ["The anisotropy field is 2K/M, the magnetic hardness is √(K/μ₀M²), and the bound on the energy product is for a coercivity as large as that field.", "The anisotropy is for 0 K, and includes the dipolar energy. We haven't tested the orbital moments against measurements.", "An element's sites are numbered as they come in the structure.", "The remaining notes are on the crystal's structure and ground state.", "r²SCAN puts the magnetic metals Cr, Fe and Co too low in energy beside many of their compounds, so one that has been made can seem unstable, most of all where that element is among its competing phases.", "r²SCAN can give a metal moments that are too large, or that the real one lacks, and can choose the wrong order."], "structure": {"cell": {"a": 3.464, "b": 6.467, "c": 5.925}, "sites": [["Mn", "2a", 0, 0.0855, 0], ["Fe", "2b", 0.5, 0.1905, 0.33], ["Co", "2a", 0, 0.3165, 0.6189], ["Co", "2b", 0.5, 0.4104, 0.9386], ["P", "2a", 0, 0.3815, 0.2536], ["P", "2b", 0.5, 0.1269, 0.7033]], "relaxed_in": "r²SCAN", "starting_structure": "a calculated one, made by putting other elements into a structure from the Materials Project or the Crystallography Open Database and relaxing it with the learned potential PET-OMat"}, "values": {"anisotropy_constant_MJ_per_m3": 0.4, "anisotropy_energy_meV_per_magnetic_atom": 0.055, "easy_axis": "a", "hard_axis": "c", "direction_is_clear_of_the_k_point_error": true, "anisotropy_field_T": 1.1, "magnetic_hardness_parameter": 0.78, "bound_on_the_energy_product_kJ_per_m3": 163, "spin_magnetisation_T": 0.9, "orbital_moments_μB": {"spins along a": {"Mn": 0.019, "Fe": 0.012, "Co2": 0.054}, "spins along b": {"Mn": 0.016, "Fe": 0.006, "Co2": 0.052}}}, "ground_state": {"method": "r²SCAN", "program": "dft", "energy_above_hull_meV_per_atom": 53, "magnetic_order": "ferromagnetic"}, "notes_on_the_results": {"notes": ["Spin–orbit coupling is added to the collinear state by second variation. In r²SCAN the spin moments within atomic spheres are Mn 3.24, Fe 0.59, Co1 0.23, Co2 1.34, P2 −0.06 μB. The magnetic atoms are taken to be those of Mn, Fe and Co2.", "The easiest direction is a. Spins along b cost 0.055 meV per magnetic atom more, and along c, the hardest, 0.075. The barrier between the first two is K = 0.397 MJ/m³, to within about 0.027 from the k-points and how they are summed.", "In meV per magnetic atom, the energy along b less that along a is made of +0.050 from spin–orbit coupling in second variation with smearing, +0.000 from removing the smearing and +0.005 from the dipolar fields between the atoms (without a sample's shape). Half the change in each element's spin–orbit energy is Mn −0.008, Fe +0.010, Co +0.044, P +0.002. That splits what two elements cause together equally between them, and would add up to the first part if second order were exact.", "Orbital moments are means over a site's atoms, projected on orthogonalised (Löwdin) atomic orbitals, in second variation, and positive where parallel to the atom's spin.", "The dipolar part is summed over the spin density of the run without spin–orbit coupling. It leaves out each atom's field on itself, taking an atom to be all the points that lie nearest to it.", "In its projected form, r²SCAN sees the spin density only along the direction that is being tested, so a tilt of the spins away from that direction has no exchange field. Symmetry lets the spins cant when they lie along some of these directions. The projected form leaves out the energy of that canting, which can exceed the whole anisotropy, and reverse its sign.", "The finest k-mesh has 10,206 points. The directions' energies are summed on it by tetrahedra, which have no smearing but converge more slowly with the k-mesh. The density, the spin and orbital moments and the elements' shares have a Gaussian smearing of 0.1 eV. The PAW data and the cutoff, of 561 eV, are the defaults of the DFT code.", "The remaining notes are on the crystal's structure and ground state.", "Another structure of this formula, one from our own calculations in space group P2_1/m, lies 53 meV per atom below the crystal."]}, "run_times": {"this_property": ["r²SCAN single point (12 atoms, 378 k-points, spin-polarised): 44 s on 8 vCPUs (Intel Xeon).", "NumPy and SciPy, dipolar sum over the spin density: 4 s on 8 vCPUs (Intel Xeon).", "r²SCAN single point with force-theorem magnetic anisotropy, continued from the converged state, 2 runs (12 atoms, 378 k-points, spin-polarised): 6.6 min (3,024-point k-mesh for the non-self-consistent bands) and 13 min (10,206-point k-mesh for the non-self-consistent bands) on 8 vCPUs (Intel Xeon).", "Together these used 2.8 vCPU-hours."]}}